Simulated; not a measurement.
{"formula": "ScNi2", "space_group": "Fd-3m", "property": "surface energy and work function", "of": {"face": "(1 0 0)", "terminations": ["Sc, with 2 Ni at 0.86 Å beneath it as cut", "2 Ni, with Sc at 0.86 Å beneath it as cut"]}, "method": {"name": "r²SCAN on a slab", "program": "dft", "known_error": "In our r²SCAN tests, work functions were 0.2 eV too low on average and up to 0.7 (37 faces of 16 crystals), and five elements' mean surface energies within 21% of measurement; compounds' are untested."}, "notes": ["The slab has no spin, so any moment that Ni would take up at the face is left out.", "The surface stress is rough: in our test on one face of a metal, it went from 0.8 to 1.9 N/m with the mesh and the thickness.", "The cut breaks 42.6 Sc–Ni (2.84 Å), 17.1 Ni–Ni (2.42 Å) and 8.5 Sc–Sc (2.97 Å) bonds per nm², for the two new faces together.", "The slab's two sides differ, so its energy and stress are their means, and any pair of numbers is in the order of the terminations.", "The slab is bare and stoichiometric. A learned potential (PET-OMat) chose its cut and starting positions, from which r²SCAN relaxed it, with its middle held. A reconstruction may have been missed, and no other thickness was tried."], "structure": {"origin_choice": 2, "cell": {"a": 6.848}, "sites": [["Sc", "8a", 0.125, 0.125, 0.125], ["Ni", "16d", 0.5, 0.5, 0.5]], "relaxed_in": "r²SCAN", "starting_structure": "a measured one from the Crystallography Open Database", "slab": {"atoms": 30, "thickness_A": 17.1, "surface_cell": {"a": 4.84, "b": 4.84, "gamma": 90.0}}}, "values": {"mean_surface_energy_J_per_m2": 2.15, "work_function_eV": [3.23, 4.26], "mean_tensile_surface_stress_averaged_over_directions_N_per_m": 2.0, "outer_atoms_move_out_from_slab_middle_A": [{"Sc": -0.1}, {"Ni": -0.18}]}, "ground_state": {"method": "r²SCAN", "program": "dft", "energy_above_hull_meV_per_atom": 0, "magnetic_order": "none"}, "notes_on_the_results": {"notes": ["Another cut of this face gives 2.04 J/m².", "Another cut of this face gives 2.12 J/m²."]}, "run_times": {"this_property": ["The learned potential PET-OMat, first guess at the structure, which DFT may not use (6 atoms): 8 s on 4 vCPUs (Intel Xeon).", "The learned potential PET-OMat, screening and relaxations of candidate slabs, 3 runs (at most 112 atoms): from 33 s (1 face) to 2.0 min (7 faces) on 16 vCPUs (AMD EPYC), summing to 3.6 min.", "r²SCAN relaxation in a fixed cell, 8 runs (cell with vacuum): from 26 s (24 atoms, 64 k-points, 4 steps) to 2.5 min (48 atoms, 40 k-points, 4 steps) on 16 vCPUs (AMD EPYC), summing to 9.8 min.", "r²SCAN single point, 11 runs: from 23 s (12 atoms, 1,216 k-points) to 2.5 min (60 atoms, 72 k-points, cell with vacuum) on 16 vCPUs (AMD EPYC), summing to 14 min.", "r²SCAN single point, 3 runs (6 atoms): from 45 s (2,448 k-points) to 92 s (2,592 k-points) on 4 vCPUs (AMD EPYC), summing to 3.0 min.", "Together these used 7.6 vCPU-hours.", "These runs were for 8 cuts of its faces together."]}}